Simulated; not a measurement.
{"property": "formation energy and charge levels of a defect in a 2D semiconductor or insulator", "host": "monolayer ZrS₂ (1T)", "formula": "ZrS2", "defect": "an interstitial of Fe inside the layer", "symbol": "Fe_i", "series": ["Interstitials in monolayer ZrS₂, with what is put in changing", "Monolayers with Fe as an interstitial, with the host changing"], "method": "Plane-wave PAW DFT in our DFT code, on a free-standing monolayer that repeats only in its plane, with no symmetry and no vibrations. r²SCAN+rVV10 made 92 rough relaxations in a cell of 36 sites at one k-point, from different sites, remade bonds, random moves and net spins, and from the lowest neutral shapes among 120 relaxations in a learned potential. The search had no starts from the learned potential PET-MAD. In 3,051 other cases its starts gave a neutral form over 0.1 eV (4% of a typical gap) below the other first starts' in 1.0%, and such a form of another defect in 2.4%. That test covered only neutral states. r²SCAN+rVV10 relaxed the lowest few at each charge in the main cell of 108 sites at Γ, and HSE06, which has no dispersion here, relaxed the lowest few of those, and each charge's shape at the next. r²SCAN+rVV10 also tried HSE06's lowest. rev-vdW-DF2 relaxed only r²SCAN+rVV10's lowest, or failing that HSE06's. Each of these three functionals has its own lattice, which is held. Forces were brought under 0.025 eV/Å. The charges from −2 to +2 were tried. The screened hybrid is a single point on HSE06's structure. It is r²SCAN with a share of exact exchange that follows the sheet's calculated screening, from 9% at short range to 100% at long range. Spin–orbit coupling is only in the values that name it, which are single points with any moment along the normal. Each listed charge's lowest state in the main cell was tested by our DFT code's search for lower electronic states. A charged cell is corrected to a lone defect by our own form of the dielectric-slab correction (after Komsa and others, Phys. Rev. X 4, 031044), with r²SCAN+rVV10's static polarisabilities and the far atoms' potentials.", "lab_check_and_known_error": "This kind missed its lab check for levels, sites and ionisation energies, and passed it for the type of doping. The levels were measured by tunnelling in Mo and W dichalcogenides on substrates, while these sheets are free, and are themselves uncertain by 0.1 to 0.35 eV. With spin–orbit shifts added, HSE06's one-electron levels missed 21 measured depths by 0.30 eV on average (14% of the gap, against a mark of 10%), mostly by being shallower, and ordered 87% of clearly different pairs rightly. Its charge transition levels missed 12 by 0.29 eV (15%), the screened hybrid's by 0.27 (14%), and both ordered only 55% rightly. HSE06 had the measured type of doping in 24 of 26 cases, and the site, shape or spin in 10 of 14, some of them measured on thicker crystals, and two hosts' ionisation energies missed by 3% on average. Before doubtful measurements were set aside those were 25 of 29, 10 of 15 and, for three hosts, 6%. No formation energy was checked against a measurement. In r²SCAN+rVV10, and mostly in Mo and W dichalcogenides, a cell about twice as large moved formation energies and levels by 0.02 eV on average (under 1% of the mean energy or gap), though a shallow carrier's can move by 0.2. In that functional VASP repeated 49 formation energies to 0.02 eV on average (0.7% of their mean size), and 99 levels to under 0.01 eV (0.3% of the gap). In 59 cases from across this kind, a search with three times the starts found an HSE06 state that was over 0.1 eV lower (4% of a typical gap) at 10 of 195 charges, by up to 0.85 eV, though at none in a Mo or W dichalcogenide.", "definitions": "A defect counts as named while its guests stay near their sites and no other atom leaves its own by most of a bond. Other defects of the same atoms, such as swaps, weren't searched in full. Charge transition levels are thermodynamic, between the lowest shapes and spins found at each charge, and include the weakly screened energy of charging a sheet in vacuum. Of the band gaps, only the screened hybrid's and G₀W₀'s have that energy too, so a level just beyond another method's edge (a negative depth) can be inside a free sheet's gap. The screened hybrid's depths can be a few tenths of an eV too large, as its gap is mostly wider than G₀W₀'s and lacks spin–orbit coupling. A substrate or a dielectric would narrow the gap, and make donors and acceptors shallower. A carrier spreads over the cell if its mean weight on the outer half of the atoms is over 60% of that on all. A charge that is only such a carrier isn't counted, and a method that doesn't hold a charge has no value for its levels. A defect that is positive at mid-gap acts as a donor, and one that is negative as an acceptor, while a neutral one may still be a deep trap. There two charges are given where a level lies within 0.1 eV, and a neutral defect's spread carrier counts as given up. The screening length is 2π times the in-plane polarisability. One-electron levels are Kohn–Sham eigenvalues above that method's valence band, aligned by the far atoms with no charge correction. They're among the ten bands on either side of the last filled one, less those that spread over the cell. Without spin or spin–orbit coupling each holds two electrons. HSE06's solid reservoirs have r²SCAN+rVV10's cells, which are scaled to its own minimum unless they hold layers, chains or molecules. In a limit that is rich in one of the host's elements, the monolayer sets the other's, and no further compound is considered. A method in which the monolayer is unstable against its elements has no such limits. Heights count from the bent sheet, and nearest atoms are in Å from the defect's middle, with z along the normal. Moments are Hirshfeld's. A small v is a vacancy.", "notes": ["The functionals differ over magnetic metals, and HSE06 suits them least, so formation energies from metallic Fe are less sure, though the levels don't rest on that. In HSE06, r²SCAN+rVV10 and rev-vdW-DF2 that metal has 2.9, 2.6 and 2.1 μB, and a cohesion of 3.3, 4.9 and 5.0 eV an atom.", "In HSE06 and r²SCAN+rVV10 neutral Fe_i is metastable, since the same atoms are lower as another defect, which is described at the end. No barrier between them was calculated, and no other neutral value is of that form.", "Fe_i(0) has a spin that may depend on the cell and its k-point, since carriers spread over the cell.", "Fe_i(-1) has opposed moments in HSE06, which favours them, so it may be a broken-symmetry stand-in for the true spin state. Its largest moment is 2.8 μB there, and 2.0 in r²SCAN+rVV10.", "Fe_i(-1) ended with other moments in rev-vdW-DF2 than it started with.", "At the charge -2, HSE06 didn't hold a further electron at the defect."], "host_values": {"lattice_constants_Å": {"HSE06": [3.678], "r²SCAN+rVV10": [3.678], "rev-vdW-DF2": [3.664]}, "bonds_in_HSE06_Å": {"Zr–S": [2.56]}, "band_gap_eV": {"HSE06": 2.05, "screened hybrid": 2.86, "r²SCAN+rVV10": 1.54, "rev-vdW-DF2": 1.14, "r²SCAN+rVV10 with spin–orbit coupling": 1.49, "G₀W₀ from r²SCAN, on HSE06's structure": 2.77}, "valence_band_from_the_vacuum_eV": {"HSE06": -7.11, "screened hybrid": -7.51, "r²SCAN+rVV10": -6.8, "rev-vdW-DF2": -6.59, "r²SCAN+rVV10 with spin–orbit coupling": -6.76}, "static_screening_length_in_r²SCAN+rVV10_Å": 122.3, "carriers_trapped_by_the_perfect_sheet": {"about": "In the same cells and methods, the sheet with no defect was searched for a pair of holes or of electrons that traps itself, from joined atoms and broken bonds, and in HSE06 for a single carrier, from a few distortions. A positive depth means that they are lower trapped than in the band, and a negative one that the state is metastable. No barrier to trapping was calculated, and none of this was checked against a measurement.", "states": [{"carriers": "two holes", "structure_in_HSE06": "Of the host's atoms, these have drawn together: S–S from 3.68 to 2.08 Å. Of the host's atoms, these have drawn apart: S–Zr from 2.56 to 3.67 Å (×2). The sheet bends by 0.3 Å across the cell.", "transition": "(+2/0)", "above_the_valence_band_eV": {"HSE06": -0.04, "screened hybrid": 0.24, "r²SCAN+rVV10": -0.44}}]}, "formation_energy_eV_per_formula_unit": {"HSE06": -5.29, "r²SCAN+rVV10": -5.19, "rev-vdW-DF2": -4.7}}, "formation_energy_when_neutral_eV": {"caution": "Some of these results are doubtful; see the notes after them.", "from bcc Fe": {"HSE06": 1.99, "r²SCAN+rVV10": 2.34, "rev-vdW-DF2": 2.26}, "notes_on_the_results": {"caution": ["A carrier spreads over the cell, so this value depends on the cell's size. In r²SCAN+rVV10 it moves by +0.11 eV from Γ to the zone's boundary. At the charge 0 the same atoms were 1.4 eV lower as another defect, in HSE06, which isn't counted."]}}, "energy_released_as_the_free_neutral_atom_joins_the_sheet_eV": {"HSE06": 1.35, "r²SCAN+rVV10": 2.55, "rev-vdW-DF2": 2.77}, "charge_with_the_Fermi_level_at_mid_gap": {"HSE06": "+2 or +1", "screened hybrid": "+2 or +1", "r²SCAN+rVV10": "+1", "rev-vdW-DF2": "+1"}, "charges_stable_within_the_gap": {"HSE06": [2, 1, 0], "screened hybrid": [2, 1, 0, -1]}, "charge_transition_levels": [{"transition": "(+2/+1)", "caution": "Some of these results are doubtful; see the notes after them.", "from_the_vacuum_eV": {"HSE06": -6.01, "screened hybrid": -6.15, "r²SCAN+rVV10": -6.2, "rev-vdW-DF2": -6.34, "r²SCAN+rVV10 with spin–orbit coupling": -6.2}, "above_the_valence_band_eV": {"HSE06": 1.1, "screened hybrid": 1.35, "r²SCAN+rVV10": 0.6, "rev-vdW-DF2": 0.25, "r²SCAN+rVV10 with spin–orbit coupling": 0.56}, "below_the_conduction_band_eV": {"HSE06": 0.95, "screened hybrid": 1.5, "r²SCAN+rVV10": 0.93, "rev-vdW-DF2": 0.88, "r²SCAN+rVV10 with spin–orbit coupling": 0.93}, "notes_on_the_results": {"caution": ["At the charge +2 the same atoms were 0.9 eV lower as another defect, in r²SCAN+rVV10's rough search, which isn't counted. At the charge +1 the same atoms were 1.1 eV lower as another defect, in r²SCAN+rVV10's rough search, which isn't counted."]}}, {"transition": "(+1/0)", "caution": "Some of these results are doubtful; see the notes after them.", "from_the_vacuum_eV": {"HSE06": -5.27, "screened hybrid": -5.27, "r²SCAN+rVV10": -5.44, "rev-vdW-DF2": -5.62, "r²SCAN+rVV10 with spin–orbit coupling": -5.44}, "above_the_valence_band_eV": {"HSE06": 1.84, "screened hybrid": 2.24, "r²SCAN+rVV10": 1.36, "rev-vdW-DF2": 0.97, "r²SCAN+rVV10 with spin–orbit coupling": 1.32}, "below_the_conduction_band_eV": {"HSE06": 0.22, "screened hybrid": 0.62, "r²SCAN+rVV10": 0.18, "rev-vdW-DF2": 0.17, "r²SCAN+rVV10 with spin–orbit coupling": 0.18}, "notes_on_the_results": {"caution": ["A carrier spreads over the cell, so this is a shallow, band-like level whose depth is mostly set by the cell's size, above all in the screened hybrid. In r²SCAN+rVV10 it moves by +0.05 eV from Γ to the zone's boundary. At the charge +1 the same atoms were 1.1 eV lower as another defect, in r²SCAN+rVV10's rough search, which isn't counted. At the charge 0 the same atoms were 1.4 eV lower as another defect, in HSE06, which isn't counted."]}}, {"transition": "(0/-1)", "caution": "Some of these results are doubtful; see the notes after them.", "from_the_vacuum_eV": {"HSE06": -4.81, "screened hybrid": -5.02, "r²SCAN+rVV10": -5.1, "rev-vdW-DF2": -5.62, "r²SCAN+rVV10 with spin–orbit coupling": -5.11}, "above_the_valence_band_eV": {"HSE06": 2.3, "screened hybrid": 2.48, "r²SCAN+rVV10": 1.7, "rev-vdW-DF2": 0.97, "r²SCAN+rVV10 with spin–orbit coupling": 1.65}, "below_the_conduction_band_eV": {"HSE06": -0.25, "screened hybrid": 0.37, "r²SCAN+rVV10": -0.16, "rev-vdW-DF2": 0.17, "r²SCAN+rVV10 with spin–orbit coupling": -0.16}, "notes_on_the_results": {"caution": ["A carrier spreads over the cell at one of the two charges, so this value depends on the cell's size. In r²SCAN+rVV10 it moves by -0.07 eV from Γ to the zone's boundary. At the charge -1 the carrier is lower when spread over the cell in HSE06, where a higher state that holds it is counted. At the charge 0 the same atoms were 1.4 eV lower as another defect, in HSE06, which isn't counted. At the charge -1 the same atoms were 0.9 eV lower as another defect, in r²SCAN+rVV10's rough search, which isn't counted."]}}], "agreement_of_the_methods": "HSE06, r²SCAN+rVV10 and rev-vdW-DF2 agree on the sign of the formation energy from the elements, and span 0.35 eV, or 15% of the largest. HSE06, screened hybrid, r²SCAN+rVV10 and rev-vdW-DF2 agree on its charge at mid-gap, though a level lies close to there. From the vacuum, the 4 functionals' (+2/+1) levels span 0.33 eV, or 16% of HSE06's gap. From the vacuum, the 4 functionals' (+1/0) levels span 0.35 eV, or 17% of HSE06's gap. From the vacuum, the 4 functionals' (0/-1) levels span 0.81 eV, or 39% of HSE06's gap.", "states": [{"charge": 2, "method": "HSE06", "net_spin_μB": 4, "structure": "One Zr lies 1.28 Å along the normal and 0.52 Å sideways from a site of Zr, with 4 S at 2.41 (×3) and 2.44 Å, 1 Fe at 2.86 Å and 4 Zr at 3.54 (×2) and 4.07 (×2) Å. From it, that site's other neighbours are 2 S at 4.13 Å. One Fe lies 1.23 Å along the normal and 0.64 Å sideways from a site of Zr, with 4 S at 2.28 (×2), 2.39 and 2.52 Å and 3 Zr at 2.86 and 3.36 (×2) Å. The sheet bends by 0.4 Å across the cell.", "largest_moments_μB": ["Fe 3.53", "S 0.11", "S 0.11", "S 0.07", "S 0.06"], "Bader_charges_e": ["Zr +2.09", "Fe +1.07"], "one_electron_levels_in_the_gap_eV": {"HSE06": [], "r²SCAN+rVV10 with spin–orbit coupling": ["1.32: empty", "1.46: empty"]}, "charge_correction_eV": 1.87, "nearest_atoms": ["Zr 0.00 0.56 -1.35", "Fe 0.00 -0.60 1.27", "S 0.00 1.75 0.78", "S 0.00 -1.83 -0.93", "S 2.17 -1.05 1.78", "S -2.17 -1.05 1.78", "S 2.25 1.21 -1.91", "S -2.25 1.21 -1.91", "Zr 1.98 -3.17 0.38", "Zr -1.98 -3.17 0.38", "Zr -2.00 3.29 -0.31", "Zr 2.00 3.29 -0.31", "S 0.00 -4.15 1.68", "S 0.00 4.20 -1.66", "Zr 3.80 0.01 0.02", "Zr -3.80 0.01 0.02"]}, {"charge": 1, "method": "HSE06", "net_spin_μB": 3, "structure": "One Zr lies 1.27 Å along the normal and 0.46 Å sideways from a site of Zr, with 4 S at 2.44 (×2), 2.46 and 2.49 Å, 1 Fe at 2.59 Å and 4 Zr at 3.56 (×2) and 3.96 (×2) Å. From it, that site's other neighbours are 2 S at 4.08 Å. One Fe lies 1.03 Å along the normal and 0.55 Å sideways from a site of Zr, with 4 S at 2.32 (×2), 2.36 and 2.51 Å and 3 Zr at 2.59 and 3.36 (×2) Å. The sheet bends by 0.4 Å across the cell.", "largest_moments_μB": ["Fe 3.18", "Zr -0.30", "S 0.06", "S 0.06"], "Bader_charges_e": ["Zr +1.98", "Fe +0.82"], "one_electron_levels_in_the_gap_eV": {"HSE06": ["0.77: down, filled, 45% on Fe, 36% on S, 19% on Zr"], "r²SCAN+rVV10 with spin–orbit coupling": ["0.10: filled", "0.81: filled"]}, "charge_correction_eV": 0.5, "nearest_atoms": ["Zr 0.00 0.49 -1.34", "Fe 0.00 -0.52 1.04", "S 0.00 1.82 0.76", "S 0.00 -1.95 -1.02", "S 2.14 -1.08 1.76", "S -2.14 -1.08 1.76", "S 2.27 1.19 -1.89", "S -2.27 1.19 -1.89", "Zr 1.94 -3.17 0.35", "Zr -1.94 -3.17 0.35", "Zr -1.97 3.28 -0.32", "Zr 1.97 3.28 -0.32", "Zr 3.68 0.00 0.04", "Zr -3.68 0.00 0.04", "S 0.00 -4.21 1.66", "S 0.00 4.24 -1.69"], "next_states_found": [{"higher_by_eV": {"HSE06": 0.41}, "net_spin_μB": 5, "structure": "One Zr lies 1.26 Å along the normal and 0.54 Å sideways from a site of Zr, with 4 S at 2.41 (×2) and 2.44 (×2) Å, 1 Fe at 2.85 Å and 4 Zr at 3.53 (×2) and 4.06 (×2) Å. From it, that site's other neighbours are 2 S at 4.13 Å. One Fe lies 1.23 Å along the normal and 0.65 Å sideways from a site of Zr, with 4 S at 2.28 (×2), 2.40 and 2.51 Å and 3 Zr at 2.85 and 3.37 (×2) Å. The sheet bends by 0.4 Å across the cell."}]}, {"charge": 0, "method": "HSE06", "net_spin_μB": 4, "structure": "One Zr lies 1.25 Å along the normal and 0.48 Å sideways from a site of Zr, with 4 S at 2.43 (×2), 2.46 and 2.49 Å, 1 Fe at 2.58 Å and 4 Zr at 3.56 (×2) and 3.95 (×2) Å. From it, that site's other neighbours are 2 S at 4.06 Å. One Fe lies 1.04 Å along the normal and 0.55 Å sideways from a site of Zr, with 4 S at 2.32 (×2), 2.36 and 2.51 Å and 3 Zr at 2.58 and 3.36 (×2) Å. The sheet bends by 0.4 Å across the cell.", "largest_moments_μB": ["Fe 3.18", "Zr -0.30", "S 0.06", "S 0.06"], "Bader_charges_e": ["Zr +1.97", "Fe +0.81"], "electrons_spread_over_the_cell": 1, "one_electron_levels_in_the_gap_eV": {"HSE06": ["0.75: down, filled, 44% on Fe, 36% on S, 19% on Zr"], "r²SCAN+rVV10 with spin–orbit coupling": ["0.08: filled", "0.79: filled"]}, "nearest_atoms": ["Zr 0.00 0.50 -1.31", "Fe 0.00 -0.53 1.05", "S 0.00 1.82 0.80", "S 0.00 -1.94 -1.02", "S 2.14 -1.10 1.77", "S -2.14 -1.09 1.76", "S 2.26 1.20 -1.88", "S -2.26 1.20 -1.88", "Zr 1.94 -3.17 0.34", "Zr -1.95 -3.17 0.34", "Zr 1.96 3.29 -0.30", "Zr -1.97 3.29 -0.30", "Zr 3.67 -0.01 0.04", "Zr -3.68 -0.01 0.03", "S 0.00 -4.22 1.65", "S 0.00 4.24 -1.67"], "next_states_found": [{"higher_by_eV": {"HSE06": 0.11}, "net_spin_μB": 2, "structure": "One Zr lies 1.33 Å along the normal and 0.38 Å sideways from a site of Zr, with 4 S at 2.46 (×2), 2.50 and 2.52 Å, 1 Fe at 2.56 Å and 4 Zr at 3.60 (×2) and 3.91 (×2) Å. From it, that site's other neighbours are 2 S at 4.08 and 4.10 Å. One Fe lies 0.88 Å along the normal and 0.76 Å sideways from a site of Zr, with 4 S at 2.32 (×2) and 2.48 (×2) Å and 3 Zr at 2.56, 3.08 and 3.13 Å. The sheet bends by 0.3 Å across the cell. Its moments are opposed (a broken-symmetry state), so this isn't a true gap between multiplets."}, {"higher_by_eV": {"HSE06": 0.39}, "net_spin_μB": 6, "structure": "One Zr lies 1.24 Å along the normal and 0.55 Å sideways from a site of Zr, with 4 S at 2.40 (×2) and 2.44 (×2) Å, 1 Fe at 2.83 Å and 4 Zr at 3.52 (×2) and 4.06 (×2) Å. From it, that site's other neighbours are 2 S at 4.11 Å. One Fe lies 1.23 Å along the normal and 0.65 Å sideways from a site of Zr, with 4 S at 2.28 (×2), 2.41 and 2.51 Å and 3 Zr at 2.83 and 3.37 (×2) Å. The sheet bends by 0.3 Å across the cell."}]}, {"charge": -1, "method": "HSE06", "net_spin_μB": 1, "structure": "One Zr lies 1.24 Å along the normal and 0.36 Å sideways from a site of Zr, with 4 S at 2.46 (×2) and 2.52 (×2) Å, 1 Fe at 2.50 Å and 4 Zr at 3.60 (×2) and 3.85 (×2) Å. From it, that site's other neighbours are 2 S at 3.98 Å. One Fe lies 0.82 Å along the normal and 0.93 Å sideways from a site of Zr, with 4 S at 2.29 (×2), 2.49 and 2.69 Å and 3 Zr at 2.50 and 2.90 (×2) Å. The sheet bends by 0.3 Å across the cell.", "largest_moments_μB": ["Fe 2.76", "Zr -0.57", "Zr -0.24", "Zr -0.24", "Zr -0.11", "Zr -0.11", "Zr -0.07"], "Bader_charges_e": ["Zr +1.84", "Fe +0.52"], "one_electron_levels_in_the_gap_eV": {"HSE06": ["0.02: up, filled, 81% on S, 13% on Fe, 6% on Zr", "0.31: down, filled, 43% on Fe, 37% on Zr, 20% on S", "0.77: down, filled, 56% on Fe, 25% on S, 20% on Zr", "1.29: down, filled, 40% on Zr, 33% on S, 27% on Fe", "1.60: down, filled, 50% on Zr, 35% on S, 15% on Fe"], "r²SCAN+rVV10 with spin–orbit coupling": ["0.20: filled", "0.25: filled", "0.42: filled", "0.84: filled", "0.95: filled", "1.08: filled"]}, "charge_correction_eV": 0.39, "nearest_atoms": ["Zr 0.00 0.55 -1.34", "Fe 0.00 -0.74 0.80", "S 0.00 1.95 0.75", "S 2.10 -0.93 1.70", "S -2.10 -0.93 1.70", "S 2.25 1.38 -1.90", "S -2.25 1.38 -1.90", "S 0.00 -1.97 -1.36", "Zr 1.82 -2.92 0.22", "Zr -1.82 -2.92 0.22", "S 0.00 -4.14 1.58", "Zr -3.59 0.15 -0.01", "Zr 3.59 0.15 -0.01", "Zr -1.90 3.41 -0.28", "Zr 1.90 3.41 -0.28", "S 0.00 4.45 -1.69"]}], "lowest_neutral_shapes_of_the_search": [{"method": "r²SCAN+rVV10, roughly, in the small cell", "above_the_lowest_eV": 0.0, "net_spin_μB": 2, "structure": "One Zr lies 1.24 Å along the normal and 0.41 Å sideways from a site of Zr, with 4 S at 2.45 (×2), 2.51 and 2.54 Å, 1 Fe at 2.46 Å and 4 Zr at 3.57 (×2), 3.88 and 3.92 Å. From it, that site's other neighbours are 2 S at 3.90 and 4.02 Å. One Fe lies 0.84 Å along the normal and 0.80 Å sideways from a site of Zr, with 4 S at 2.25, 2.27, 2.48 and 2.52 Å and 3 Zr at 2.46, 2.97 and 3.21 Å. The sheet bends by 0.2 Å across the cell."}, {"method": "r²SCAN+rVV10, roughly, in the small cell", "above_the_lowest_eV": 0.14, "net_spin_μB": 4, "structure": "One Zr lies 1.26 Å along the normal and 0.51 Å sideways from a site of Zr, with 4 S at 2.44 (×2), 2.48 and 2.50 Å, 1 Fe at 2.56 Å and 4 Zr at 3.55 (×2), 3.90 and 3.92 Å. From it, that site's other neighbours are 2 S at 4.03 and 4.05 Å. One Fe lies 0.98 Å along the normal and 0.59 Å sideways from a site of Zr, with 4 S at 2.27 (×2), 2.35 and 2.50 Å and 3 Zr at 2.56, 3.31 and 3.36 Å. The sheet bends by 0.2 Å across the cell."}], "the_same_neutral_atoms_as_another_defect": {"lower_by_eV": {"HSE06": 1.35, "r²SCAN+rVV10": 1.46}, "method": "HSE06", "net_spin_μB": 2, "structure": "One Fe lies 0.56 Å beyond the sheet's outer plane of atoms, in line with a site of S on the sheet's far side along the normal, with 3 S at 2.26 Å and 3 Zr at 2.87 Å."}, "run_times": ["r²SCAN+rVV10 single point in our DFT code (36 atoms): 11 s on 4 vCPUs (AMD EPYC).", "r²SCAN+rVV10 rough relaxations of the search, up to eight in turn, in our DFT code, 22 runs (37 atoms): 57 to 1,264 s each on 4 vCPUs (AMD EPYC 9755).", "relaxations with a learned potential, and not DFT (37 atoms): 7 s on one shared H100.", "r²SCAN+rVV10 single point in our DFT code, 6 runs (108 to 109 atoms): 44 to 244 s each on 16 vCPUs (AMD EPYC, AMD EPYC 9755).", "r²SCAN+rVV10 relaxation in our DFT code, 11 runs (109 atoms): 146 to 435 s each on 16 vCPUs (AMD EPYC 9755).", "HSE06 single point in our DFT code (108 atoms): 15 s on one H200.", "HSE06 relaxation in our DFT code, 15 runs (109 atoms): 13 to 32 s each on one H100.", "r²SCAN+rVV10 search for a lower electronic state in our DFT code, 6 runs (109 atoms): 485 to 642 s each on 16 vCPUs (AMD EPYC 9755, Intel Xeon 6975P-C).", "HSE06 search for a lower electronic state in our DFT code, 5 runs (109 atoms): 35 to 51 s each on one H100.", "screened hybrid single point in our DFT code (108 atoms): 37 s on one H200.", "screened hybrid single point with a search for a lower electronic state in our DFT code, 4 runs (109 atoms): 122 to 197 s each on one H100.", "rev-vdW-DF2 single point in our DFT code (108 atoms): 21 s on 16 vCPUs (AMD EPYC).", "rev-vdW-DF2 relaxation with a search for a lower electronic state in our DFT code, 4 runs (109 atoms): 293 to 387 s each on 16 vCPUs (AMD EPYC 9755, Intel Xeon 6975P-C).", "r²SCAN+rVV10 spin–orbit single point in our DFT code (108 atoms): 15 s on one H200.", "r²SCAN+rVV10 spin–orbit single point with a search for a lower electronic state in our DFT code, 4 runs (109 atoms): 41 to 50 s each on one H100."]}